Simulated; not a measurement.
{"formula": "CuAg2Au", "space_group": "P4mm", "property": "electric field gradients and quadrupole couplings", "method": {"name": "r²SCAN", "program": "dft", "known_error": "These runs use's own PAW data, which differ from the ground state's."}, "notes": ["The gradients are for atoms at rest. Vzz is the tensor's principal value of largest size. A coupling is the size of eQVzz/h, for the isotope's tabulated quadrupole moment Q (Stone, IAEA, INDC(NDS)-0833, 2021). A site's number counts its element's sites in the structure's order.", "Spin–orbit coupling is left out, which can move the gradients at and beside Au. In our tests it moved some heavy elements' by next to nothing, and Bi's in Bi₂Se₃ by over half."], "caution": "Some of these results are doubtful; see the notes after them.", "values": {"sites": {"Cu": {"Vzz_1e21_V_per_m2": -0.4, "asymmetry": 0.0, "isotope": "63Cu", "quadrupole_coupling_size_MHz": 2.15, "highest_NQR_line_MHz": 1.07}, "Ag1": {"Vzz_1e21_V_per_m2": -1.4, "asymmetry": 0.0}, "Ag2": {"Vzz_1e21_V_per_m2": 1.03, "asymmetry": 0.0}, "Au": {"Vzz_1e21_V_per_m2": 4.57, "asymmetry": 0.0, "Vzz_axis": "along c", "isotope": "197Au", "quadrupole_coupling_size_MHz": 60.5, "highest_NQR_line_MHz": 30.2}}}, "structure": {"cell": {"a": 2.889, "c": 7.619}, "sites": [["Cu", "1a", 0, 0, 0], ["Ag", "1a", 0, 0, 0.4995], ["Ag", "1b", 0.5, 0.5, 0.7706], ["Au", "1b", 0.5, 0.5, 0.2244]], "relaxed_in": "r²SCAN", "starting_structure": "a calculated one from the Alexandria database"}, "ground_state": {"method": "r²SCAN", "program": "dft", "energy_above_hull_meV_per_atom": 50, "magnetic_order": "none"}, "notes_on_the_results": {"notes": ["By Löwdin's projections in the DFT code, Au's d orbitals hold 9.78 electrons, and dxy + dx²−y² − (dxz + dyz)/2 − dz² is −0.01, with z along the axis of Vzz. These counts move charge from anions to cations, so they compare only between sites with like neighbours, and to about 0.03 electron. A positive imbalance makes Vzz more positive, but uneven p orbitals, which aren't counted, often outweigh it.", "The gradient at Au is less sure than the known error says. Those of linear gold(I) were 11 to 38% too small, and those of square-planar gold(III) up to 1.9 mm/s off, most of all where the measured one is near zero.", "At Cu, Ag1 and Ag2, a coarser mesh of k-points may change the gradient by up to a quarter, or by 0.04 × 10²¹ V/m² where it is small."]}, "run_times": {"this_property": ["r²SCAN single point with electric field gradients (4 atoms, 15,680 k-points): 61 s on 4 vCPUs (Intel Xeon).", "r²SCAN single point with electric field gradients on a coarser k-mesh as a check (4 atoms, 6,174 k-points): 62 s on 4 vCPUs (Intel Xeon).", "r²SCAN single point (4 atoms, 3,072 k-points): 28 s on 4 vCPUs (AMD EPYC).", "Together these used 10 vCPU-minutes."]}}